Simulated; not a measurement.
{"formula": "PbZnCo2F8", "space_group": "P2/m", "property": "refractive index and optical absorption", "method": {"name": "r²SCAN+U by independent particles, moved to HSE06's gap, without excitons, local fields, phonons or spin–orbit coupling", "program": "dft", "known_error": "We have no test on magnets, and in our tests on 54 other crystals with direct gaps over 1.2 eV, it missed the refractive index measured below the gap by 3% on average."}, "notes": ["In a magnet one shift for all transitions is crude, and those within an ion's own shell, which colour many such crystals, are missing. If p, d or f levels of Pb form a band edge, spin–orbit coupling mixes them, which can brighten a weak or forbidden transition, though not one that parity forbids, and can shrink the spread between polarisations.", "The onsets share the error of HSE06's gap. In our tests on 44 magnetic insulators of 3d metals, HSE06 missed the measured gap, mostly an edge of absorption, by 0.7 eV on average, and was usually too wide.", "The remaining notes are on the crystal's structure and ground state.", "In our tests on five chlorides and bromides, the gap in r²SCAN with a U was up to 1.5 eV too narrow. We have tested no fluoride, whose gap may be several eV too narrow.", "r²SCAN+U can choose the wrong magnetic order, or give one to a crystal that really has none."], "structure": {"cell": {"a": 4.886, "b": 6.694, "c": 4.931, "beta": 91.48}, "sites": [["Pb", "1a", 0, 0, 0], ["Zn", "1b", 0, 0.5, 0], ["Co", "2l", 0.5, 0.2653, 0.5], ["F", "2m", 0.3725, 0, 0.7003], ["F", "2n", 0.3195, 0.5, 0.7123], ["F", "4o", 0.1876, 0.2884, 0.2287]], "relaxed_in": "r²SCAN+U (U = 2.3 eV on Co)", "starting_structure": "a calculated one from the Alexandria database"}, "values": {"refractive_index_at_long_wavelengths": 1.62, "electronic_permittivity": 2.62, "refractive_index_at_589_nm": 1.64, "refractive_index_at_589_nm_by_polarisation": {"nearly perpendicular to the bc plane": 1.62, "at 3° from c": 1.63, "along b": 1.66}, "birefringence_at_long_wavelengths": 0.033, "birefringence_at_589_nm": 0.034, "abbe_number": 46, "onset_of_direct_absorption_at_1_per_μm_eV": 5.69, "onset_above_band_gap_eV": 0.71, "onset_of_direct_absorption_at_10_per_μm_eV": 6.2, "direct_absorption_at_589_nm_per_μm": 0, "efficiency_of_an_ideal_solar_cell_0.5_μm_thick_by_direct_absorption_percent": 0.0}, "ground_state": {"method": "r²SCAN+U", "program": "dft", "energy_above_hull_meV_per_atom": 75, "magnetic_order": "antiferromagnetic"}, "notes_on_the_results": {"notes": ["Every transition is moved up by 1.20 eV, which makes the least direct gap 4.99 eV, as in HSE06. That is also its band gap, to within 0.02 eV.", "The transition across r²SCAN+U's least direct gap is forbidden or nearly so: its Kane energy 2|p|²/m is under 0.01 eV. The first transition at that point whose mean Kane energy is 1 eV or more lies 1.14 eV higher.", "Direct absorption that is under 1 per μm, but can still matter in a thick piece, begins at the least direct gap of 4.99 eV.", "Some polarisation reaches 1 per μm at 5.29 eV, and at 5.78 eV all of them do, a spread of 0.49 eV. The first polarisation lies along b and the last at 5° from a, 90° apart. In between, the strongest absorption falls back to 0.06 per μm, at 5.47 eV.", "Up to 12 eV, the mean ε₂, smoothed by 0.1 eV, has peaks of 1.8 at 7.2 eV, 2.3 at 8.1 eV and 2.2 at 9.9 eV."]}, "run_times": {"this_property": ["HSE06 single point with band energies (24 atoms, 16 k-points, bands at 2 k-points, spin-polarised): 70 s on 16 vCPUs (Intel Xeon).", "r²SCAN+U single point with independent-particle optics (24 atoms, 128 k-points, 207 bands, k·p interpolation between the k-points, spin-polarised): 2.3 min on 16 vCPUs (Intel Xeon).", "r²SCAN+U single point with independent-particle optics (24 atoms, 128 k-points, 1 k-point for the optics, 61 empty bands, spin-polarised): 3.1 min on 16 vCPUs (Intel Xeon).", "Together these used 1.8 vCPU-hours."]}}